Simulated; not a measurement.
{"film": "amorphous In–Ga oxide (In:Ga = 3:1)", "defect": "an oxygen vacancy", "method": "Plane-wave PAW DFT in VASP 6.6.1, with the potentials In_d, Ga_d_GW, Zn, O and H, at 450 eV, in a periodic amorphous cell of about 72 metal atoms, made self-consistent at the one k-point (¼, ¼, ¼). Each run begins with a rough one in PBEsol, which in a charged cell gives a BRMIX warning, as it starts from neutral atoms. Every run is a single point at a structure that r²SCAN relaxed in our DFT code, in a cell that a learned potential had quenched. A defect's structure is a minimum from a search about one site. It needn't be the lowest there, nor its charge the stable one. The cell has one defect for about 100 O, and a uniform background cancels any charge. Its O are matched to the perfect film's by the least movement, which also names any vacant site, and a distance from the defect is from the nearest of that site and its H. r²SCAN and LAK are meta-GGAs, and HSE06 is a screened hybrid. A shift is a core electron's binding energy, as XPS sees it, less its element's mean in the perfect cell. An initial-state shift has no hole, and is that of the depth of r²SCAN's 1s level, for the metals too. A shift with the hole comes from the cost in total energy of taking an electron from one atom's O 1s, In 3d, Ga 2p or Zn 2p shell and out of the cell, while the valence electrons relax, without spin, and the atoms and the other core electrons are held. That cost less the 1s level's depth is set against its mean over eight O, or two atoms of that metal, drawn at random from the perfect cell, and the difference is added to the initial-state shift. A defect's cell is aligned with the perfect one on the levels of the half of the atoms that lie furthest from the defect. The atoms described are any hydroxyl's O, the nearest metal to any H on metal and, where electrons are trapped, the nearby metal or pair of metals whose spheres gain most s electrons in r²SCAN. Beside an H, those must also match the metals that hold the electrons in our DFT code. If that leaves no O or no metal, the most changed one is added, which is that within 4 Å whose 1s level the defect moves most, up or down. In, Ga and Zn count as bonded to O within 2.65, 2.35 and 2.5 Å, and to H within 2.45, 2.2 and 2.25, and H to O within 1.3.", "film's_making": "The film is modelled by 8 cubic, periodic and stoichiometric cells of 180 atoms, with no surface and no hydrogen of their own. A learned potential cooled each from a melt, at 10 K/ps from 1,900 to 700 K, at no pressure. r²SCAN relaxed the cells to zero pressure, though a cube keeps a shear stress of about 1 GPa, and aged them: it put a vacancy (neutral, and +2) or a proton at each O, or a hydride beside each metal atom, relaxed, undid that and relaxed again, and kept any form that was over 0.04 eV lower with no O–O or metal–metal bond. A wider search can still find lower ones. A sputtered or ALD film isn't made so, and its structure may differ.", "known_errors": "An initial-state shift can have the wrong sign beside a defect: in our first 450 or so defects, r²SCAN's hole added 0.4 to 1.0 eV at a hydroxyl, and took 0.3 to 1.0 eV from a metal with trapped electrons, 0.2 ± 0.1 from a hydride's metal and 0.1 ± 0.2 from an O beside a vacancy. Beside a charged defect that was alone, with no free carriers, the shifts would be roughly 0.2 eV higher for each positive charge and lower for each negative one, which can be 100% of them, and that isn't added. The few drawn atoms leave the zero of the shifts with a hole unsure by about 0.04 eV, or 8% of a shift of 0.5 eV. In five defects' cells, a cutoff of 600 eV or four k-points moved r²SCAN's shifts by at most 0.01 eV, or 2% of their mean size. Between gases, such shifts were within about 5% of those of PySCF with all electrons, though each metal had only two or three gases. No larger cell was tried, and no second code has repeated a film.", "lab_check": "Against hydroxyls' measured O 1s shifts in eight crystalline hydroxides and oxyhydroxides, r²SCAN's were 14% (0.16 eV) off on average, mostly too small, which passes our bar of 25%. LAK's and HSE06's were 12% off. In amorphous InGaZnO₄, ZnGa₂O₄ and ZnAl₂O₄, seven separations of O 1s from a metal's line, less the same in that metal's own oxide, were 92% (0.23 eV) off in r²SCAN, which misses that bar, though the sources themselves scatter by 0.1 to 0.3 eV. The shifts of metal–metal bonds in GaSe and InSe had the right sign and were 33% too small, but are too few for a test. No shift at a vacancy or a hydride was checked.", "series": "XPS shifts: oxygen vacancies in amorphous In–Ga oxide (In:Ga = 3:1)", "cell": {"name": "cell 1, site 148", "atoms_with_no_defect": "In54 Ga18 O108", "side_Å": 13.27, "film's_density_g/cm³": 6.51}, "charge": "+2", "metals_about_the_vacant_site_in_the_perfect_film": "InGa2", "atoms_within_4_Å_of_the_defect_or_described_below,_by_their_numbers_in_this_cell,_xyz_in_Å": "the vacant site: 0.00 0.00 0.00; O 97: 0.60 1.07 0.99; Ga 60: 1.96 -0.07 0.62; In 37: -1.33 0.83 1.66; O 147: 1.90 -1.82 0.04; Ga 63: -0.43 -0.19 -2.71; O 75: -2.64 -0.67 0.88; O 142: 0.30 1.49 -2.48; O 115: -1.26 -1.78 -2.03; O 126: 2.90 0.90 -0.63; O 74: 1.18 -1.10 -2.86; O 125: 0.48 -1.85 2.70; O 111: -2.31 0.62 -2.41; In 16: -3.04 -1.07 -1.12; Ga 58: 1.93 2.16 -1.85; O 149: -2.77 2.04 0.73; In 19: 0.54 -3.34 1.06; In 30: 0.86 3.25 1.23; O 77: 2.98 -0.63 2.15; O 172: -1.50 -3.52 0.47; O 104: -0.82 2.84 2.52; In 0: -2.76 2.41 -1.33; O 108: -1.76 0.12 3.51; In 26: 2.17 -2.63 -1.95", "about_this_form": ["The film doesn't go back once this defect is undone, so its changes include a lasting rearrangement."], "atoms": [{"line": "O 1s of atom 104", "is": "the most changed O within 4 Å", "neighbours_(and_how_many_O_each_metal_has)": "Ga at 1.89 Å (5 O), In at 2.16 Å (5 O), In at 2.22 Å (6 O), In at 2.25 Å (5 O)", "from_the_defect_Å": 3.89, "in_the_perfect_film": "Ga at 1.81 Å (5 O), In at 2.08 Å (5 O), In at 2.09 Å (6 O)", "moved_from_there_Å": 0.2, "initial-state_shift_in_r²SCAN_eV": 0.18, "of_which_the_change_from_the_perfect_film_eV": 1.07, "shift_with_the_hole_eV": {"r²SCAN": 0.23, "LAK": 0.21, "HSE06": 0.23}}, {"line": "Ga 2p of atom 60", "is": "the most changed metal within 4 Å", "neighbours": "O at 1.81, 1.84, 1.85 and 1.92 Å; nearest metal In at 3.09 Å", "from_the_defect_Å": 2.06, "in_the_perfect_film": "O at 1.87, 1.91, 1.93, 1.93 and 2.12 Å; nearest metal In at 2.97 Å", "moved_from_there_Å": 0.18, "initial-state_shift_in_r²SCAN_eV": 0.38, "of_which_the_change_from_the_perfect_film_eV": 0.46, "shift_with_the_hole_eV": {"r²SCAN": 0.43, "LAK": 0.39, "HSE06": 0.46}}], "other_atoms_within_4_Å": {"columns": "the atom (and its neighbours), its distance from the defect in Å, its initial-state shift in r²SCAN, and the change in that from the perfect film, in eV", "rows": ["O 97 (In2Ga) 1.57 0.61 0.85", "In 37 (5 O) 2.29 0.07 0.33", "O 147 (In3Ga) 2.64 0.54 0.35", "Ga 63 (5 O) 2.75 -0.06 0.26", "O 75 (In2Ga) 2.86 -0.02 0.24", "O 142 (InGa2) 2.91 -0.35 0.30", "O 115 (InGa2) 2.98 -0.09 0.21", "O 126 (Ga3) 3.10 0.34 0.31", "O 74 (In2Ga) 3.28 -0.28 0.02", "O 125 (In2Ga) 3.31 0.54 0.04", "O 111 (In3Ga) 3.40 0.39 0.15", "In 16 (5 O) 3.41 -0.05 -0.03", "Ga 58 (5 O) 3.44 0.01 0.22", "O 149 (In4) 3.52 0.30 0.39", "In 19 (6 O) 3.55 0.58 0.02", "In 30 (5 O) 3.58 0.38 -0.02", "O 77 (In2Ga2) 3.73 1.11 0.45", "O 172 (In2Ga) 3.85 -0.16 0.00", "In 0 (5 O) 3.90 0.13 0.32", "O 108 (In3) 3.92 -0.09 0.12", "In 26 (6 O) 3.93 0.23 0.03"]}, "initial-state_shifts_in_r²SCAN_of_the_cell's_107_O": {"mean_change_from_the_perfect_film_of_the_14_within_4_Å_eV": 0.32, "greatest_eV": {"here": 1.17, "at_the_same_sites_in_the_perfect_film": 1.23}, "number_over_+0.8_eV": {"here": 5, "at_the_same_sites_in_the_perfect_film": 3}}, "rough_addition_to_the_shifts_beside_the_defect_if_it_were_alone,_with_no_background_or_free_carriers,_as_a_point_charge_in_the_film's_calculated_static_permittivity_eV": 0.34, "mean_seconds_for_one_hole_on_16_vCPUs,_with_the_last_two_starting_from_r²SCAN's_orbitals": {"the start in PBEsol": 368, "r²SCAN": 564, "LAK": 975, "HSE06": 3060}, "run_times": ["r²SCAN ground state, with core levels and field gradients, in VASP, 2 runs (179 to 180 atoms): 547 to 640 s each on 16 vCPUs (Intel Xeon).", "single points with a core hole in r²SCAN, then LAK, then HSE06, in VASP, 2 runs (179 atoms): 4,700 to 5,236 s each on 16 vCPUs (AMD EPYC).", "LAK ground state, with core levels and field gradients, in VASP (179 atoms): 1,654 s on 16 vCPUs (Intel Xeon).", "HSE06 ground state, with core levels and field gradients, in VASP (179 atoms): 2,466 s on 16 vCPUs (AMD EPYC)."]}